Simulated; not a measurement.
{"formula": "Ti2Fe3", "space_group": "I4/mmm", "property": "relaxed structure and formation energy", "method": {"name": "r²SCAN", "program": "dft", "known_error": "On magnetic metals in our tests, it missed measured formation enthalpies by 0.08 eV per atom and volumes by 2% on average. Its competing phases and elements may have used any of our builds. Put on one zero, their energies agreed within 0.13 meV per atom in nine of ten, but about one magnetic run in fifty ended in another state."}, "notes": ["A learned potential took the relaxation's first steps, and DFT finished it. No distortion of lower symmetry was looked for, except any that an order of spins or orbitals brings, so the crystal may be unstable against one.", "The hull is built from a list of measured and predicted phases of these elements, in the same method. Most of those were relaxed by a learned potential and then loosely by DFT, which in a few left the potential's cell as it was.", "In our tests the cohesive energies of 22 transition metals missed by 0.4 eV per atom on average, and a compound carries its elements' errors in proportion.", "The states at the Fermi level are averaged over about 0.1 eV.", "A label such as Fe1 counts that element's sites, in the structure's order.", "The formation energy is relative to ω-Ti (lower in r²SCAN than its usual form) and ferromagnetic bcc Fe.", "Our list of phases has no other structure of this formula, so none was compared.", "r²SCAN puts the magnetic metals Cr, Fe and Co too low in energy beside many of their compounds, so one that has been made can seem unstable, most of all where that element is among its competing phases. In our tests, the formation energies of CoSb, Co₂P, Zr₂Co, HfCo₂, FeGe, FeSi and Cr₃Si lay about 0.1 to 0.2 eV per atom above measured ones, but those of Pt's alloys with Cr or Fe (CrPt₃, FePt, FePt₃ and Fe₃Pt) lay about as far below.", "r²SCAN can give a metal moments that are too large, or that the real one lacks, and can choose the wrong order."], "values": {"formation_energy_eV_per_atom": -0.162, "energy_above_hull_meV_per_atom": 60, "cohesive_energy_eV_per_atom": 4.83, "band_gap_eV": 0.0, "states_at_fermi_level_per_eV_per_atom": 0.65, "unenhanced_sommerfeld_coefficient_mJ_per_K2_per_mol_of_atoms": 1.53, "density_g_per_cm3": 6.7, "volume_Å3_per_atom": 13.05, "magnetic_order": "ferrimagnetic", "kind_of_order_is_decided_in_this_method": true, "net_moment_μB_per_formula_unit": 3.72, "dimensions_of_bonding": 3, "is_polar": false, "nearest_neighbours_Å": {"Fe–Fe": 2.48, "Ti–Fe": 2.57}, "neighbours": {"Ti": "9 Fe (4 at 2.57, 4 at 2.62 and 1 at 2.88 Å) and 5 Ti (1 at 2.95 and 4 at 2.97 Å)", "Fe1": "8 Ti at 2.57 Å and 6 Fe (4 at 2.97 and 2 at 3.04 Å)", "Fe2": "9 Fe (4 at 2.48, 4 at 2.97 and 1 at 3.04 Å) and 5 Ti (4 at 2.62 and 1 at 2.88 Å)"}, "lowest_mixture_of_other_formulas": [{"formula": "TiFe2", "space_group": "Fd-3m", "share_of_atoms": 0.6, "formation_energy_eV_per_atom": -0.218, "structure_is_by_analogy": true}, {"formula": "TiFe", "space_group": "Pm-3m", "share_of_atoms": 0.4, "formation_energy_eV_per_atom": -0.228, "structure_is_from": "the Materials Project"}], "energy_above_that_mixture_meV_per_atom": 60}, "structure": {"cell": {"a": 2.97, "c": 14.795}, "sites": [["Ti", "4e", 0, 0, 0.4004], ["Fe", "2a", 0, 0, 0], ["Fe", "4e", 0, 0, 0.2054]], "relaxed_in": "r²SCAN", "before_relaxation": {"source": "a calculated one from the Open Quantum Materials Database", "space_group": "I4/mmm", "cell": {"a": 2.957, "c": 14.37}, "sites": [["Ti", "4e", 0, 0, 0.3988], ["Fe", "2a", 0, 0, 0], ["Fe", "4e", 0, 0, 0.2034]]}}, "notes_on_the_results": {"notes": ["The TiFe₂ in the mixture lies 7 meV per atom below a measured form, which is in space group P6_3/mmc (COD 1539904)."]}, "run_times": {"relaxation_and_ground_state": ["The learned potential PET-OMat, first guess at the structure, which DFT may not use (5 atoms): 15 s on 4 vCPUs (AMD EPYC).", "r²SCAN single point, 4 runs (5 atoms, spin-polarised): from 21 s (675 k-points, light settings) to 46 s (128 k-points) on 4 vCPUs (Intel Xeon), summing to 2.1 min.", "r²SCAN relaxation, 2 runs (5 atoms, spin-polarised): 23 s (675 k-points, 6 steps) and 24 s (576 k-points, 7 steps) on 4 vCPUs.", "r²SCAN relaxation, 4 runs (spin-polarised): from 15 s (10 atoms, 324 k-points, 7 steps) to 39 s (10 atoms, 360 k-points, 6 steps) on 16 vCPUs, summing to 89 s.", "r²SCAN single point, 16 runs: from 6 s (5 atoms, 675 k-points, light settings) to 38 s (5 atoms, 1,600 k-points, spin-polarised) on 4 vCPUs, summing to 4.8 min.", "r²SCAN single point, 6 runs (spin-polarised): from 8 s (10 atoms, 400 k-points, light settings) to 70 s (20 atoms, 400 k-points, light settings) on 16 vCPUs, summing to 2.1 min.", "r²SCAN single point with band energies (5 atoms, 1,600 k-points, bands at 293 k-points, spin-polarised): 14 s on 16 vCPUs (AMD EPYC).", "Together these used 93 vCPU-minutes."]}}